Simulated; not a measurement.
{"formula": "PrErH2Cl4", "space_group": "P-6m2", "property": "point defect", "of": {"defect": "H vacancy", "site": ["H", "1f", "2/3", "1/3", 0.5]}, "method": {"name": "HSE06 supercell at one k-point, with the atoms held where r²SCAN+rVV10 left them after a search in PBEsol, and corrected for its size", "program": "VASP 6.6.1, with our DFT code for the band gap and the permittivities, our DFT code for the search for higher spins, and pydefect 0.10.1 for the correction", "known_error": "Seven anion vacancies' levels were 0.5 eV from measured ones on average."}, "notes": ["Charges from +1 to −1 were calculated, in a supercell of 56 atoms whose images lie 10.1 Å apart. There, at one mean-value k-point, away from Γ, VASP relaxed seven defect structures with PBEsol, and then, with r²SCAN+rVV10, the best at each charge that the defect held. A relaxation stops, often at its first step in the second functional, once it is predicted to gain under 4 meV more in the first or 8 meV in the second, and that gain is counted. One that runs out of steps may have up to 50 meV left. The size correction (after Kumagai and Oba) uses a static permittivity of 3.8 to 8.7 by axis. Of two sites it is on the one that is lowest at a charge of +1, by 0.65 eV in PBEsol. Its other charges were started only there, and on another site its levels may differ.", "VASP then ran HSE06 on three of the defect's structures and on the perfect cell, with the atoms held. Those are the states that were stable in r²SCAN or might become so, and the hybrid hasn't tested any other charge. The valence-band top is the perfect cell's highest level, moved by r²SCAN's step from its k-point to the true top, and the gap of 5.0 eV is HSE06's by our DFT code. The 4f electrons of Pr and Er are held in the core, so any band edge, level or trapping that they would bring is left out.", "The remaining notes are on the crystal's structure and ground state.", "Pr and Er are calculated as trivalent, with their 4f electrons held in the core, so those moments and levels are left out. Their PAW files are pslibrary's, regenerated with an added f projector that was set by agreement with VASP.", "The gap in r²SCAN+rVV10 is usually too narrow, but the 4f levels that are left out, above all Pr's and Tb's, can really lie inside a wide gap, and make the real one narrower still."], "caution": "Some of these results are doubtful; see the notes after them.", "structure": {"cell": {"a": 3.813, "c": 12.943}, "sites": [["Pr", "1a", 0, 0, 0], ["Er", "1b", 0, 0, 0.5], ["H", "1c", "1/3", "2/3", 0], ["H", "1f", "2/3", "1/3", 0.5], ["Cl", "2h", "1/3", "2/3", 0.3691], ["Cl", "2i", "2/3", "1/3", 0.1424]], "relaxed_in": "r²SCAN+rVV10", "starting_structure": "a calculated one from the Open Quantum Materials Database"}, "values": {"host_band_gap_eV": 5.0, "stable_charges": [1, 0, -1], "further_charges_may_be_stable": true, "transition_levels": [{"charges": "+1/0", "above_valence_band_eV": 3.51, "below_conduction_band_eV": 1.48}, {"charges": "0/-1", "above_valence_band_eV": null, "below_conduction_band_eV": null}]}, "ground_state": {"method": "r²SCAN+rVV10", "program": "our DFT code", "energy_above_hull_meV_per_atom": 31, "magnetic_order_without_4f_moments": "none"}, "notes_on_the_results": {"notes": ["As the Fermi level rises through the gap, the defect's charge seems to go from +1 to 0, then −1. (+1/0) lies 3.51 eV above the valence-band top and 1.48 eV below the conduction-band bottom.", "At a charge of +1, its 3 nearest Er (at first 2.20 Å away) move about 0.2 Å outwards. At a charge of 0, with one unpaired electron and 93% of the atoms' spin on three Er, its 3 nearest Er (at first 2.20 Å away) move about 0.05 Å outwards. At a charge of −1, its 3 nearest Er (at first 2.20 Å away) move about 0.05 Å inwards.", "Where a closed shell's last filled and first empty orbitals lay close in energy and were at least partly localised, our DFT code relaxed it in r²SCAN+rVV10 both without spin and as a triplet. For the charge of −1, where they lay 0.14 eV apart, the triplet puts an electron into the conduction band, and so isn't counted as a state of the defect; its total energy is 0.43 eV higher than the closed shell's. Our DFT code then ran HSE06 on both spins, each held at its own structure in r²SCAN+rVV10. In HSE06 the triplet at −1 puts a carrier into a band. At the closed shell's structure instead, the triplet puts a carrier into a band. No state with opposed spins and no net moment was sought.", "The study in r²SCAN has these doubts, which the hybrid hasn't tested. A separate search, for the crystal's doping limits, found this defect lower, with a formation energy at the valence-band top of 4.68 eV at a charge of −1, though perhaps on another site. So a stable charge or a level may be missing or wrong here.", "The level (0/−1) lies so near the conduction-band bottom that the charge −1 may not be stable. In the study in r²SCAN, the last electron at a charge of −1 is bound hardly more deeply, if at all, than one that traps itself in the perfect crystal, which gains perhaps 0.17 eV with its self-interaction avoided. So it may belong or pass to the host, and that charge may not be stable. HSE06 often makes so wide a gap too narrow, by a few tenths of an eV or, in the widest, by over 2 eV, so levels may lie further from one edge or both than is given, and one just inside the true gap may be missed.", "At some charges this defect may have a lower structure than the one that is described here, on this site or another. So the values that this is likeliest to change aren't given, and the others are for the structures that were found."]}, "run_times": {"this_property": ["Our DFT code, r²SCAN single point, 2 runs (8 atoms): 4 s (72 k-points) and 5 s (300 k-points) on 4 vCPUs (AMD EPYC).", "Our DFT code, r²SCAN single point with band energies, 3 runs (8 atoms): from 8 s (72 k-points, bands at 8 k-points) to 15 s (72 k-points, bands at 64 k-points) on 4 vCPUs (Intel Xeon), summing to 31 s.", "Our DFT code, HSE06 single point with band energies (8 atoms, 50 k-points, bands at 1 k-point): 13 s on 16 vCPUs (AMD EPYC).", "Our DFT code, r²SCAN DFPT Γ-point phonons, permittivity and Born charges with their ground state (8 atoms, 72 k-points, 72-point k-mesh for the field's response in a reduced basis, 200-point k-mesh for the sum of the electric susceptibility): 1.7 min on 4 vCPUs (AMD EPYC).", "pydefect, finite-size charge corrections, 11 runs: 2 to 3 s each on 4 vCPUs, summing to 27 s.", "Our DFT code, r²SCAN+rVV10 relaxation of a supercell's atoms, to compare its spins, 2 runs (55 atoms, 1 k-point): 7.3 min (6 steps) and 20 min (spin-polarised, 11 steps) on 4 vCPUs (Intel Xeon).", "Our DFT code, HSE06 single point of a supercell, to compare its spins, 3 runs (55 atoms, 1 k-point): from 4.2 min to 9.7 min (spin-polarised) on 4 vCPUs (Intel Xeon), summing to 23 min.", "Its runs, timed or not, include those on the perfect crystal, and the semilocal search for the defect's structures."]}}